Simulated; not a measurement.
{"formula": "Te2SO4F6", "space_group": "P2_12_12_1", "property": "large polarons", "method": {"name": "r²SCAN, by Fröhlich's model and Feynman's solution of it, from the band masses, the Born charges and the vibrations at Γ", "program": "dft", "known_error": "In our tests on six simple semiconductors and halides, the electrons' coupling lay within 20% of the value that follows from measurements in five (listed by Devreese, arXiv:cond-mat/0004497) and was half of it in CuCl (whose measured phonon we took from memory), and holes, edges of d or f bands and compounds of Pb, Bi or Po weren't tested."}, "notes": ["Spin–orbit coupling is left out. Where an edge is made of the levels of Te, other than s levels, it can change that carrier's mass severalfold, and the other values change with the mass.", "Masses are in electron masses, at the polar phonons' energy from each band edge, and α is the Fröhlich coupling. The model leaves out short-range forces, which can trap a carrier whatever its α.", "Here k is in the reciprocal vectors of the cell that is given.", "The remaining notes are on the crystal's structure and ground state.", "The gap in r²SCAN is typically 20 to 30% too narrow, by our tests.", "With spin–orbit coupling a gap in r²SCAN is usually too narrow, so it needn't be nearer the real one than the gap without."], "caution": "The crystal's structure or ground state is in some doubt; see the notes after the results.", "values": {"electron_frohlich_coupling": 9.79, "electron_polaron_binding_meV": null, "electron_polaron_mass_m_e": null, "hole_frohlich_coupling": null, "hole_polaron_binding_meV": null, "hole_polaron_mass_m_e": null, "mean_longitudinal_polar_phonon_meV": 46}, "structure": {"cell": {"a": 9.019, "b": 9.086, "c": 9.698}, "sites": [["Te", "4a", 0.0446, 0.1529, 0.0336], ["Te", "4a", 0.0632, 0.6724, 0.9165], ["S", "4a", 0.1597, 0.4589, 0.2165], ["O", "4a", 0.0445, 0.3508, 0.1754], ["O", "4a", 0.1327, 0.5081, 0.3604], ["O", "4a", 0.1586, 0.5865, 0.1229], ["O", "4a", 0.1915, 0.6108, 0.7138], ["F", "4a", -0.0067, 0.9766, 0.6027], ["F", "4a", 0.0857, 0.9704, 0.9406], ["F", "4a", 0.0656, 0.2213, 0.7298], ["F", "4a", 0.1057, 0.2005, 0.4721], ["F", "4a", 0.1515, 0.0767, 0.1805], ["F", "4a", 0.2297, 0.2195, 0.9672]], "relaxed_in": "r²SCAN", "starting_structure": "a calculated one from the Materials Project"}, "ground_state": {"method": "r²SCAN", "program": "dft", "energy_above_hull_meV_per_atom": 0, "magnetic_order": "none"}, "notes_on_the_results": {"notes": ["ε∞ is 2.67 and ε₀ is 8.20, and 1/ε∞ − 1/ε₀, as a mean over directions, is 0.251. The longitudinal polar modes that screen most lie between 21 and 143 meV. One mean stands for them only roughly.", "Electrons, at the zone-boundary point k = (0, 0.5, 0.5): the conductivity mass is 4.4, and α uses ⟨√m⟩² = 4.5, over 2 bands. Summed over the polar modes, α is 9.79, and with a mean phonon of 47 meV the length √(ħ/2mω) is 4.3 Å. The polaron is bound by 608 meV, and its mass is 700. With the band's anisotropy, the coupling adds to the polaron's mass, to first order, as α = 12.44 would in a round band. The bands' mixing, which is left out, would make the polaron heavier. By direction and band, the masses run from about 1.8 to 32 or more, so one mass stands for them only roughly. The polaron's binding and mass count as no value, since so strongly coupled a carrier may well trap itself and hop, which a large polaron's model doesn't describe.", "Holes, at a point near k = (0, 0, 0.33): the conductivity mass is 3.0, and α uses ⟨√m⟩² = 3.5. Summed over the polar modes, α is 8.64, and with a mean phonon of 47 meV the length √(ħ/2mω) is 4.8 Å. The polaron is bound by 504 meV, and its mass is 280. With the band's anisotropy, the coupling adds to the polaron's mass, to first order, as α = 11.47 would in a round band. By direction and band, the masses run from about 1.6 to 26 or more, so one mass stands for them only roughly. The polaron's binding and mass are unsure, since so strongly coupled a carrier may well trap itself and hop, which a large polaron's model doesn't describe. None of these numbers for the holes counts as a value, since in some directions their band turns back short of the energy at which its mass is fitted, so that the fitted masses jump from one direction to the next.", "Each band within 0.12 eV of an edge is calculated out to 0.4 Å⁻¹ from it, and interpolated smoothly between the calculated directions. The conductivity mass is from the carriers' mean squared speed in those bands, by Boltzmann's weights. Their kT is set to two fifths of the phonons' energy, so that a parabolic band's current would be carried at that energy.", "For the coupling and the range of masses, a band is taken as a parabola in each direction, which understates α and the polaron's mass where it flattens further out. Where it doesn't reach the phonons' energy, the parabola is fitted where it comes nearest to that, and is rough. In the coupling, a split-off band counts by its Boltzmann factor at 300 K, or is left out if it's over 0.04 eV away and flat in some direction. A polaron's mass is the conductivity mass times the factor that Feynman's whole solution gives for the ellipsoid that best fits its band.", "The remaining notes are on the crystal's structure and ground state.", "The ground state's band edges weren't searched for again with spin–orbit coupling, so its gap with that may be too wide."]}, "run_times": {"this_property": ["r²SCAN DFPT Γ-point phonons, permittivity and Born charges with their ground state (52 atoms, 3×3×3 k-mesh, further k-points of its own for the field's response): 9.3 min on 16 vCPUs (AMD EPYC).", "r²SCAN single point with band energies, 3 runs (52 atoms, 3×3×3 k-mesh): from 18 s (bands at 1 k-point) to 2.3 min (bands at 106 k-points) on 16 vCPUs (AMD EPYC), summing to 3.7 min.", "Together these used 3.5 vCPU-hours."]}}